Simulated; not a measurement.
{"formula": "Pb2I3Br", "space_group": "P6_3mc", "property": "band gap", "method": {"name": "HSE06, without phonons or spin–orbit coupling, but for the values that name the coupling", "program": "dft", "known_error": "In our tests on ten halides of Tl or Pb, HSE06 without spin–orbit coupling missed the measured gap by 0.3 eV on average, either way."}, "notes": ["The change that spin–orbit coupling makes to the gap is from HSE06 made self-consistent with it.", "In our tests on five halides of Tl or Pb, HSE06's gap with the coupling was 0.4 to 1.0 eV narrower than the measured one."], "values": {"band_gap_eV": 2.96, "gap_type": "direct", "valence_top_at": "Γ", "conduction_bottom_at": "Γ", "least_direct_gap_eV": 2.96, "band_gap_with_spin_orbit_eV": 2.15, "least_direct_gap_with_spin_orbit_eV": 2.15}, "structure": {"cell": {"a": 4.531, "c": 27.295}, "sites": [["Pb", "2b", "1/3", "2/3", 0], ["Pb", "2b", "1/3", "2/3", 0.2604], ["I", "2a", 0, 0, 0.0697], ["I", "2b", "1/3", "2/3", 0.4307], ["I", "2b", "1/3", "2/3", 0.6906], ["Br", "2a", 0, 0, 0.3181]], "relaxed_in": "r²SCAN+rVV10", "starting_structure": "a calculated one from the Open Quantum Materials Database"}, "ground_state": {"method": "r²SCAN+rVV10", "program": "dft", "energy_above_hull_meV_per_atom": 12, "band_gap_eV": 2.57, "band_gap_with_spin_orbit_eV": 1.8, "magnetic_order": "none"}, "run_times": {"this_property": ["HSE06 single point with band energies, 2 runs (12 atoms): 37 s (16 k-points, bands at 1 k-point) and 88 s (25 k-points, bands at 4 k-points) on 16 vCPUs (Intel Xeon).", "HSE06+SOC single point with band energies (12 atoms, 16 k-points, bands at 1 k-point): 1.9 min on 32 vCPUs (Intel Xeon).", "Together these used 96 vCPU-minutes."]}}